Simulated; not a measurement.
{"formula": "CaMg14MnO16", "space_group": "Pmmm", "property": "effective masses", "method": {"name": "r²SCAN+U without spin–orbit coupling or phonons, as the bare bands' conductivity masses, averaged over each edge's carriers at 300 K", "program": "The DFT code and BoltzTraP2 26.3.1"}, "notes": ["A carrier's mass is the harmonic mean over directions.", "The distance to the next band is the least at one k-point, among the states within 0.1 eV of the edge.", "The moments are held in their order, which a real crystal may have lost at 300 K. Another order, even of nearly the same energy, can halve or double a heavy mass.", "Values are capped at 50 mₑ. A heavier mass is only rough, and the interpolation's noise can make it far too light.", "The calculated cell is nearly 32 copies of a smaller one. That folds the bands, so the next band can be the same one, brought from another wavevector.", "These masses can depend strongly on the U, and with the same U two codes differed by a quarter in one of our tests. Real carriers in such a crystal may hop as small polarons, which are left out.", "The remaining notes are on the crystal's structure and ground state.", "In our tests on oxides of divalent Mn or Ni, the gap in r²SCAN with a U was mostly too narrow, by up to 1.8 eV.", "r²SCAN+U can choose the wrong magnetic order, or give one to a crystal that really has none."], "caution": "Some of these results are doubtful; see the notes after them.", "values": {"electron_mass_mₑ": 0.37, "electron_density_of_states_mass_mₑ": 0.36, "effective_density_of_conduction_states_at_300_K_per_cm3": 5.5e+18, "distance_to_the_next_conduction_band_of_its_spin_eV": 1.38, "hole_mass_mₑ": 7.2, "hole_masses_by_direction_mₑ": {"along a": 2.5, "along c": "over 50", "along b": "over 50"}, "hole_density_of_states_mass_mₑ": 10, "effective_density_of_valence_states_at_300_K_per_cm3": 8e+20, "distance_to_the_next_valence_band_of_its_spin_eV": 0.55}, "structure": {"cell": {"a": 4.288, "b": 8.53, "c": 8.538}, "sites": [["Ca", "1a", 0, 0, 0], ["Mg", "1e", 0, 0.5, 0], ["Mg", "1g", 0, 0.5, 0.5], ["Mg", "2o", 0.5, 0.2559, 0], ["Mg", "2p", 0.5, 0.2528, 0.5], ["Mg", "2s", 0.5, 0, 0.2541], ["Mg", "2t", 0.5, 0.5, 0.2506], ["Mg", "4u", 0, 0.2547, 0.2525], ["Mn", "1c", 0, 0, 0.5], ["O", "1b", 0.5, 0, 0], ["O", "1d", 0.5, 0, 0.5], ["O", "1f", 0.5, 0.5, 0], ["O", "1h", 0.5, 0.5, 0.5], ["O", "2m", 0, 0.2641, 0], ["O", "2n", 0, 0.2604, 0.5], ["O", "2q", 0, 0, 0.2575], ["O", "2r", 0, 0.5, 0.2512], ["O", "4v", 0.5, 0.2498, 0.2504]], "relaxed_in": "r²SCAN+U (U = 1.7 eV on Mn)", "starting_structure": "a calculated one from the Materials Project"}, "ground_state": {"method": "r²SCAN+U", "program": "dft", "energy_above_hull_meV_per_atom": 47, "magnetic_order": "antiferromagnetic"}, "notes_on_the_results": {"notes": ["Holes: 2.45 mₑ along a, 130 along c and over 2100 along b, with a harmonic mean of 7.21. Their density-of-states mass, with all bands and valleys, is 10.0 mₑ. At the edge's own wavevector, the next band of its spin lies 0.61 eV lower. Among the states within 0.1 eV of the edge, that vertical distance falls to about 0.55 eV."], "on_the_method": {"known_error": "We have no test on magnets or on bands as narrow as its holes', whose masses depend strongly on the functional and the U, and whose real carriers often hop as small polarons."}}, "run_times": {"this_property": ["r²SCAN+U single point with band energies, 6 runs (64 atoms, 72 k-points, spin-polarised): from 47 s (bands at 24 k-points) to 13 min (bands at 320 k-points) on 16 vCPUs, summing to 26 min.", "BoltzTraP2, band interpolation and Boltzmann transport (64 atoms, 4 bands, 227 irreducible k-points): 8 s on 4 vCPUs (Intel Xeon).", "Together these used 6.9 vCPU-hours."]}}